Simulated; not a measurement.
{"step": "cyclo[CH2CH2CHCHCH]* → CpH* + H*", "abbreviations": {"CpH": "cyclopentadiene, C5H6"}, "face": "Mo₃Si(110)", "about": "Part of a network of reactions for the thermal atomic layer deposition of Mo3Si on itself. The slab was cut from the crystal at rev-vdW-DF2's lattice (a = 4.891 Å), and is 6.7 Å thick, with its lowest 44% of atoms held and Si outermost. In rev-vdW-DF2 it had the lowest surface energy of 15 endings of 5 low-index faces that aren't polar, each in its smallest cell, at chemical potentials midway between those of the film's equilibria with its two neighbouring solids. In rev-vdW-DF2's tests of this slab with Cl, CO and an adatom, a finer k-mesh than the energies' moved an energy of adsorption by up to 0.008 eV (0.5%), a wider cell (where the site was the same) by 0.005 eV (0.3%), and more held layers by 0.05 eV (3.1%), where the percentages are of those energies' mean size.", "method": "Plane-wave PAW DFT in our DFT code. rev-vdW-DF2 made the structures and vibrations, from starts that learned potentials proposed, and r²SCAN+rVV10, optB88-vdW and RPBE are single points on those structures. optB88-vdW is close kin to rev-vdW-DF2, so their agreement shows little, and RPBE has no dispersion, so it binds large fragments too weakly. A star marks what is adsorbed. Each fragment is alone in its cell on a clean face, where a film that grows is crowded and rough. Energies are electronic, with no zero-point energy unless they say so. The slab is Mo48Si24, with its lowest 32 atoms held, in a cell of 1.35 nm² by 25 Å, with a dipole correction. Its k-mesh is 2×2 shifted for structures and 3×3 shifted for energies, which are extrapolated from a Gaussian smearing of 0.2 eV. Each energy had a search for lower electronic states. rev-vdW-DF2's also tested for a magnet, and the other methods have spin only where it found one. Wavenumbers are with the slab held still, so by the reduced mass the stretch of a bond to one of its atoms is too low, by up to about half where that atom is much the lighter. Reactants and products are each at their lowest found, and apart, from runs that aren't among those timed here. Atoms count as bonded within 1.22 times the sum of their covalent radii plus 0.1 Å, and hollows of different stacking aren't told apart.", "search": "The learned potential PET-MAD began 18 scans and 40 guesses with the bonds half made, and refined the lowest, which it also tried at 24 other places. Another learned potential climbed from 32 copies of the lowest tops. DFT tried 4 of the lowest paths, and a lower one may exist. Moves between sites and conformers are taken to be faster than the step. One calculator jumped between all these structures, which is the likely cause of any warning on its trajectory's energy.", "known_errors": ["Against 15 barriers of small molecules on Ru, Rh, Ir and NiAl, derived from measurements (three are those of functionals that match molecular beams, one of them RPBE), the mean absolute error was 0.41 eV (46% of the mean size) in rev-vdW-DF2, 0.50 (55%) in r²SCAN+rVV10, 0.35 (39%) in optB88-vdW and 0.16 (18%) in RPBE. On average rev-vdW-DF2 put the 7 from the gas 0.56 eV (77%) too low, the 5 splittings on the surface 0.29 eV (31%) too low and the 3 recombinations 0.28 eV (22%) too high. In rev-vdW-DF2, 29 differences between them of over 0.2 eV (0.87 on average) were 58% off, and 86% had the right sign. So rev-vdW-DF2 missed our pass mark (0.2 eV and 25%, with differences under 50% off and 85% right in sign). RPBE met it. Trends between faces are barely tested. No measured case had a halogen, a precursor or a large ligand, or was on Mo or a silicide.", "A random 162 steps were searched again on PET-MAD alone, about three times as hard and from another seed. In rev-vdW-DF2 its top was over 0.1 eV lower (about 14% of a typical barrier) in 24, and that much higher in 11. Only 10 of the lower ones were converged saddles that lead to the products, and those were at most 0.5 eV lower.", "As a test of the program alone, VASP made r²SCAN+rVV10 single points on the same structures for 1099 steps of smaller fragments without spin. Its barriers differed from our DFT code's by a mean 0.004 eV (0.6% of their mean size), and by at most 0.03."], "outcome": "The top is a saddle that was converged on DFT's forces, with a negative curvature along its mode. DFT relaxations from its two sides gave the structures before and after it. Those could stop at 0.05 eV/Å, so either may be a shelf and no true minimum.", "top_above_the_reactants_eV": {"rev-vdW-DF2": 0.79, "r²SCAN+rVV10": 0.81, "optB88-vdW": 0.94, "RPBE": 1.06, "range": "0.27 eV, 30% of their mean size (0.15 eV without RPBE)"}, "reaction_energy_eV": {"rev-vdW-DF2": 0.28, "r²SCAN+rVV10": 0.28, "optB88-vdW": 0.43, "RPBE": 0.61, "range": "0.33 eV, 82% of their mean size (0.15 eV without RPBE)", "signs": "agree"}, "rates": {"about": "By transition-state theory, at kT/h over the highest in free energy of the top and the two sides, with no tunnelling, diffusion or count of equivalent paths. Where two fragments meet, a constant is per site, and is to be multiplied by both coverages. The adsorbate's atoms vibrate harmonically on a rigid slab, with imaginary modes and those under 50 cm⁻¹ raised to that, which understates the entropy of what is loosely bound.", "°C": [200, 300, 400], "forward": {"rev-vdW-DF2_zero_point_change_to_the_top_eV": -0.2, "rev-vdW-DF2_prefactor_over_the_top_at_300_°C_per_s": "7.4e+11", "log10_rate_constant_per_s": {"rev-vdW-DF2": [5.5, 6.7, 7.5], "r²SCAN+rVV10": [5.3, 6.5, 7.3], "optB88-vdW": [4.0, 5.4, 6.4], "RPBE": [2.7, 4.3, 5.5], "range": [2.8, 2.4, 2.0], "range_without_RPBE": [1.5, 1.3, 1.1]}}, "backward": {"rev-vdW-DF2_zero_point_change_to_the_top_eV": -0.04, "rev-vdW-DF2_prefactor_over_the_top_at_300_°C_per_s": "1.1e+13", "log10_rate_constant_per_s": {"rev-vdW-DF2": [7.9, 8.9, 9.5], "r²SCAN+rVV10": [7.7, 8.7, 9.4], "optB88-vdW": [7.9, 8.9, 9.5], "RPBE": [8.6, 9.5, 10.0], "range": [0.9, 0.8, 0.6], "range_without_RPBE": [0.2, 0.2, 0.1]}}}, "in_rev-vdW-DF2": {"apart": {"cyclo[CH2CH2CHCHCH]*": "C to 1 Mo; C to 1 Si", "CpH*": "C to 1 Mo and 1 Si; C to 1 Mo (×2); C to 1 Si", "H*": "H to 3 Mo"}, "along_the_path": {"before": {"eV_against_the_top_on_the_structures_mesh": -0.59, "parting_C8–H9_Å": 1.13, "bonded": "C to 1 Mo; C to 1 Mo and 1 Si; H to 1 Mo; C to 1 Si"}, "top": {"eV_against_the_top_on_the_structures_mesh": 0.0, "parting_C8–H9_Å": 1.58, "bonded": "C to 1 Mo (×2); C to 1 Si; H to 1 Mo and 1 Si; C to 1 Mo and 1 Si"}, "after": {"eV_against_the_top_on_the_structures_mesh": -0.29, "parting_C8–H9_Å": 2.61, "bonded": "C to 1 Mo (×2); C to 1 Si; H to 2 Mo and 1 Si; C to 1 Mo and 1 Si"}}, "at_the_top": {"bonds_to_the_slab_Å": {"C1–Mo(s)": [2.2], "C3–Si(s)": [1.94], "C8–Mo(s)": [2.3], "H9–Si(s)": [1.79], "H9–Mo(s)": [1.81], "C11–Si(s)": [2.14], "C11–Mo(s)": [2.49]}, "own_bonds_Å": {"C1–C3": 1.53, "C3–C5": 1.54, "C5–C8": 1.52, "C1–C11": 1.52, "C8–C11": 1.49}, "bader_charge_e": -1.52, "bader_charges_e": {"C1": -0.24, "C3": -0.58, "C5": 0.04, "C8": -0.18, "C11": -0.44}, "work_function_eV": {"clean": 4.7, "with_it": 4.12}, "d_band_centre_of_the_bonded_atoms_when_clean_eV": -0.28, "largest_move_of_a_slab_atom_Å": 0.27, "wavenumbers_cm-1": "661i 136 151 201 293 310 413 464 526 572 683 706 840 860 885 899 931 966 991 1007 1044 1071 1135 1153 1172 1199 1244 1269 1418 1585 2884 2895 2933 2977 2990 2993", "structure_Å": "C1 0.00 0.00 1.61; H2 0.77 -0.28 2.34; C3 -0.65 1.37 1.84; H4 0.01 2.09 2.35; C5 -1.98 1.08 2.57; H6 -2.73 1.88 2.46; H7 -1.80 0.92 3.65; C8 -2.42 -0.24 1.94; H9 -3.64 0.20 1.04; H10 -3.14 -0.84 2.51; C11 -1.17 -0.97 1.58; H12 -1.03 -1.89 2.18; Mo(s) 0.62 -0.01 -0.51; Si(s) -1.05 2.04 0.06; Mo(s) -2.63 -0.36 -0.35; Si(s) -5.02 0.61 -0.03; Si(s) -0.94 -2.31 -0.08"}}, "run_times": ["a search for a fragment's poses with the learned potential PET-MAD (84 atoms): 662 s on 16 vCPUs (Intel Xeon).", "a search for a step's saddles with the learned potential PET-MAD (84 atoms): 785 s on 16 vCPUs (AMD EPYC).", "rev-vdW-DF2 search for a saddle and its ends in our DFT code, with the learned potential PET-MAD choosing the steps, 2 runs (84 atoms): 724 to 1,029 s each on 16 vCPUs (AMD EPYC, Intel Xeon).", "rev-vdW-DF2 relaxation of a slab in our DFT code (72 atoms): 31 s on 16 vCPUs (AMD EPYC).", "rev-vdW-DF2 single point on a slab in our DFT code, with a search for lower electronic states, 3 runs (72 to 84 atoms): 15 to 591 s each on 16 vCPUs (AMD EPYC, Intel Xeon).", "r²SCAN+rVV10 single point on a slab in our DFT code, with a search for lower electronic states, 2 runs (72 to 84 atoms): 108 to 197 s each on 16 vCPUs (AMD EPYC).", "optB88-vdW single point on a slab in our DFT code, with a search for lower electronic states, 2 runs (72 to 84 atoms): 43 to 73 s each on 16 vCPUs (AMD EPYC, Intel Xeon).", "RPBE single point on a slab in our DFT code, with a search for lower electronic states, 2 runs (72 to 84 atoms): 35 to 47 s each on 16 vCPUs (AMD EPYC).", "searches for saddles and their ends with a learned potential, and not DFT (84 atoms): 28 s on one shared H100.", "rev-vdW-DF2 force constants of an adsorbate by finite differences in our DFT code, 2 runs (84 atoms): 522 to 646 s each on 16 vCPUs (AMD EPYC)."]}